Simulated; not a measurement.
{"formula": "Zr2Br3Cl3", "space_group": "P-62m", "property": "lattice thermal conductivity", "of": {"temperature_K": 300}, "method": {"name": "the phonons' Boltzmann equation with three-phonon, four-phonon and isotope scattering, and wave-like tunnelling between branches, on forces from r²SCAN+rVV10", "program": "The DFT code, phono3py 4.13 and FourPhonon 1.3, with our own scripts for the force constants", "known_error": "In our test of r²SCAN+rVV10 near 300 K on 14 crystals of layers or chains, and none of molecules, it was typically a factor of 1.4 from the measured value, and mostly too high."}, "notes": ["Br and Cl are ordered here on sites with like surroundings, over which a real sample may mix them at random. The conductivity is the ordered model's. Scattering by disorder is left out, so the disordered alloy's may be several times lower, above all where it mixes unlike masses.", "The conductivity is a mean over directions, for the perfect lattice as it is at 0 K, whether or not that survives to this temperature.", "The force constants were fitted to the forces in 108 randomly displaced supercells, with Born charges found by perturbation theory with r²SCAN.", "Across weak bonds the value is the least sure: in three layered crystals, other random supercells moved it by 11 to 24%, and the ratio of the best direction to the worst by up to 37%.", "The strongest bonds set the cubic forces' share, which says little of a loosely held atom.", "The carriers' medians are weighted by the heat that each mode carries, and that of the free path needn't be the product of the other two. These medians follow whichever modes still carry the heat, so more scattering can raise them.", "The carriers' speed along a direction is only its part that way, and the figures that name no direction are of the mean.", "Branches are counted from the lowest at each wavevector.", "The phonons' mesh has 1,331 wavevectors, and a listed mode's share of the heat is that of all its equivalent wavevectors together. The modes nearest Γ also stand for the longer waves that the mesh misses, so their shares, and those of the lowest frequencies, depend on the mesh. The four-phonon rates are sampled at random, so the lifetime and share of a mode that is scattered mostly that way can be far off.", "Tunnelling between branches is in the conductivity, and is left out of the shares of the heat and of the medians.", "Wavevectors q are in the reciprocal axes of the conventional cell."], "caution": "The crystal's structure or ground state is in some doubt; see the notes after the results.", "structure": {"cell": {"a": 6.585, "c": 6.156}, "sites": [["Zr", "2e", 0, 0, 0.2638], ["Br", "3f", 0.3295, 0, 0], ["Cl", "3g", 0.6851, 0, 0.5]], "relaxed_in": "r²SCAN+rVV10", "starting_structure": "a calculated one from the Open Quantum Materials Database"}, "values": {"conductivity_W_per_m_K": 2.2, "conductivity_by_axis_W_per_m_K": {"a": 0.54, "b": 0.54, "c": 5.5}, "isotopically_pure_conductivity_W_per_m_K": 2.2, "conductivity_in_100_nm_grains_W_per_m_K": 1.8, "conductivity_by_axis_within_one_100_nm_grain_W_per_m_K": {"a": 0.43, "b": 0.43, "c": 4.5}, "frequency_below_which_heat_is_carried_in_100_nm_grains_cm-1": {"50%": 49, "90%": 172}, "percent_of_heat_by_the_lowest_three_branches_in_100_nm_grains": 49, "lattice_thermal_diffusivity_mm2_per_s": 1.6, "isochoric_heat_capacity_MJ_per_m3_K": 1.35, "heat_carriers": {"median_free_path_nm": 14, "median_speed_km_per_s": 3.0, "median_lifetime_ps": 4.3, "percent_of_heat_capacity_that_carries_half_the_heat": 2.7}, "heat_carriers_along_the_best_direction": {"median_speed_km_per_s": 3.3, "median_lifetime_ps": 3.8, "percent_of_heat_capacity_that_carries_half_the_heat": 2.0}, "heat_carriers_along_the_worst_direction": {"median_speed_km_per_s": 0.96, "median_lifetime_ps": 10, "percent_of_heat_capacity_that_carries_half_the_heat": 0.52}, "frequency_below_which_heat_is_carried_cm-1": {"50%": 46, "90%": 149}, "percent_of_heat_by_frequency_cm-1": {"0 to 20": 8, "20 to 40": 39, "40 to 60": 17, "60 to 80": 9, "80 to 100": 9, "100 to 120": 3, "120 to 140": 3, "140 to 160": 3, "160 to 180": 3, "180 to 200": 3, "over 200": 3}, "percent_of_heat_by_branch": {"1": 16, "2": 19, "3": 20, "4": 9, "5": 6, "6": 2, "7 to 24": 27}, "modes_that_carry_the_most_heat": [{"branch": 3, "at": "q = (1/11, 0, 1/11)", "equivalent_wavevectors": 12, "frequency_cm-1": 24, "speed_km_per_s": 4.4, "lifetime_ps": 27, "percent_of_heat": 6.6}, {"branch": 2, "at": "q = (3/11, 1/11, 1/11)", "equivalent_wavevectors": 24, "frequency_cm-1": 29, "speed_km_per_s": 3.4, "lifetime_ps": 15, "percent_of_heat": 2.9}, {"branch": 2, "at": "q = (2/11, 1/11, 1/11)", "equivalent_wavevectors": 24, "frequency_cm-1": 26, "speed_km_per_s": 3.0, "lifetime_ps": 15, "percent_of_heat": 2.5}, {"branch": 3, "at": "q = (1/11, 1/11, 1/11)", "equivalent_wavevectors": 12, "frequency_cm-1": 26, "speed_km_per_s": 3.6, "lifetime_ps": 17, "percent_of_heat": 2.2}, {"branch": 1, "at": "q = (1/11, 0, 0)", "equivalent_wavevectors": 6, "frequency_cm-1": 6, "speed_km_per_s": 1.1, "lifetime_ps": 190, "percent_of_heat": 1.6}, {"branch": 2, "at": "q = (3/11, 0, 1/11)", "equivalent_wavevectors": 12, "frequency_cm-1": 28, "speed_km_per_s": 3.3, "lifetime_ps": 16, "percent_of_heat": 1.6}, {"branch": 2, "at": "q = (4/11, 0, 1/11)", "equivalent_wavevectors": 12, "frequency_cm-1": 30, "speed_km_per_s": 3.4, "lifetime_ps": 16, "percent_of_heat": 1.5}, {"branch": 3, "at": "q = (0, 0, 1/11)", "equivalent_wavevectors": 2, "frequency_cm-1": 23, "speed_km_per_s": 4.6, "lifetime_ps": 28, "percent_of_heat": 1.4}], "heat_capacity_weighted_anharmonic_linewidth_percent_of_frequency": 2.9, "that_linewidth_without_four_phonon_scattering_percent": 1.8, "cubic_forces_at_classical_thermal_displacements_percent_of_harmonic": 23, "four_phonon_percent_of_heat_carrying_phonons_scattering": 31, "tunnelling_percent_of_conductivity": 5}, "ground_state": {"method": "r²SCAN+rVV10", "program": "dft", "energy_above_hull_meV_per_atom": 11, "magnetic_order": "none"}, "notes_on_the_results": {"notes": ["The conductivity would be 71% higher without four-phonon scattering, and 2% lower in the relaxation-time approximation. The rise without four-phonon scattering is more than those collisions' share suggests, partly since it rests on modes with little other scattering, which are sampled coarsely.", "Our own correction for the longest sound waves, which phono3py's mesh samples poorly, gives 5% of the conductivity.", "The grains' walls are taken to scatter every phonon. The conductivity in grains includes 0.12 W/(m K) of tunnelling, which was calculated again with the walls' scattering added to the modes' widths. The values by axis within one grain include tunnelling.", "Tunnelling isn't calculated again for the mean values without four-phonon scattering and with one isotope of each element, but is held at 0.12 W/(m K).", "By the fitted force constants, the lowest optical mode at Γ is 57 cm⁻¹, moving the atoms mostly perpendicular to c, with 53% of its kinetic energy on Br and 47% on Cl; and the lowest mode of the waves that double the cell, at M, is 21 cm⁻¹, moving the atoms mostly along c, with 45% of its kinetic energy on Br, 35% on Zr and 19% on Cl. Under 40 cm⁻¹ the fit can be off by tens of cm⁻¹, and can hide a weak instability. A mode can be low because its atoms are heavy, so these shares needn't show which atom is held most loosely.", "A separate calculation of its harmonic spectrum, by frozen waves, found no imaginary mode at its own wavevectors.", "The remaining notes are on the crystal's structure and ground state.", "In r²SCAN+rVV10, a gap as narrow as this crystal's is often half the real one, or less."]}, "run_times": {"this_property": ["Drawing of randomly displaced supercells: 1 s on 4 vCPUs (AMD EPYC).", "r²SCAN+rVV10 single point, 112 runs: from 7 s (24 atoms, 24 k-points) to 75 s (40 atoms, 24 k-points) on 16 vCPUs, summing to 42 min.", "r²SCAN DFPT permittivity and Born charges with their ground state (8 atoms, 6×6×6 k-mesh, 1,053-point k-mesh for the density and further k-points of its own for the field's response): 3.2 min on 16 vCPUs (Intel Xeon).", "phono3py and FourPhonon, phonon Boltzmann transport with three-phonon scattering and randomly sampled four-phonon processes, after a fit of force constants to given forces (8 atoms, 1,331 three-phonon q-points): 2.8 min on 16 vCPUs (AMD EPYC).", "Together these used 13 vCPU-hours."]}}